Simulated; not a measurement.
{"formula": "AgAu5", "space_group": "P4/mmm", "property": "optical response and colour of a metal", "method": {"name": "r²SCAN", "program": "dft", "known_error": "In our tests on 21 metals, its reflectance near 633 nm missed the measured one by 4 percentage points in the median, but by 19 to 28 in copper, TiN and AuAl₂, and in an earlier test by 38 in VN."}, "notes": ["The spectrum is that of independent particles, without local fields or spin–orbit coupling. The free electrons' damping isn't calculated, but taken as 0.1 eV. The transitions between bands are smeared by 0.1 eV, and their lifetimes, which would smooth peaks and dips, are left out.", "A reflectance is a flat surface's at normal incidence, and the colour is that of its mirror reflection in daylight. They and ε are means over polarisations. The film is free-standing and has that mean ε, and the sunlight is AM1.5G. The sphere is far smaller than the wavelength, and a value for a range is a mean over photon energy. The dip is the lowest clear local minimum from 390 to 750 nm, and its place is only rough.", "r²SCAN puts the filled d bands of Au too high, so any transitions from them begin too low, in a true metal by some tenths of an eV.", "The lowest plasmon is taken as the first energy at which ε₁ rises through zero with an ε₂ under 2, or under 5 if that zero is sharp."], "values": {"unscreened_plasma_energy_of_free_electrons_eV": 8.7, "least_unscreened_plasma_energy_over_polarisations_eV": 8.02, "polarisation_of_plasmon_and_onset": "across c", "lowest_plasmon_eV": null, "interband_onset_eV": null, "reflectance_percent": {"450 nm": 40, "550 nm": 62, "633 nm": 94, "650 nm": 94}, "permittivity_at_633_nm": {"ε1": -12, "ε2": 1.4}, "dip_in_reflectance": {"wavelength_nm": 430, "reflectance_percent": 39}, "interband_ε2": {"0.5 eV": 32, "0.75 eV": 6.8, "1 eV": 2.8, "1.25 eV": 1.4, "1.5 eV": 0.82, "2 eV": 0.47, "3 eV": 7.6, "5 eV": 4.4}, "plasmonic_quality_−ε1/ε2_at_633_nm": 8.3, "colour_CIELAB": {"L*": 86, "a*": 17, "b*": 27, "C*": 32}, "sunlight_absorbed_by_an_opaque_piece_percent": 19, "daylight_through_a_10_nm_film_percent": 64, "width_of_hyperbolic_range_eV": 0.0, "absorption_of_a_small_sphere_in_water_um2_per_um3": {"400 to 700 nm": 34, "700 to 1350 nm": 0.63}, "mean_interband_ε2_from_800_to_2500_nm": 5.5}, "structure": {"cell": {"a": 2.907, "c": 12.415}, "sites": [["Ag", "1a", 0, 0, 0], ["Au", "1d", 0.5, 0.5, 0.5], ["Au", "2g", 0, 0, 0.3332], ["Au", "2h", 0.5, 0.5, 0.1654]], "relaxed_in": "r²SCAN", "starting_structure": "a calculated one from the Alexandria database"}, "ground_state": {"method": "r²SCAN", "program": "dft", "energy_above_hull_meV_per_atom": 15, "magnetic_order": "none"}, "notes_on_the_results": {"notes": ["The free electrons' plasma energy is 8.70 eV (9.0 across c and 8.0 along c). The plasmon is given for light polarised across c, where the crystal conducts best. That polarisation's ε₁ first rises through zero at 5.29 eV, but with an ε₂ of 4.2 that is too damped to count as a plasmon. With such a loss a zero counts only if its width is under a fifth of its energy, and this one's width is more than that energy. That polarisation has no plasmon up to 24 eV.", "Up to 8 eV, the mean ε₂ of the transitions between bands has a local peak of 8.2 at 3.2 eV. For light polarised across c, the ε₂ of the transitions between bands is already over 1 at 0.3 eV, the lowest energy that is looked at, so no onset is given. But it falls under 1 higher up. Counting only energies below 5 eV, it stays there longest from 0.91 eV, and that stretch ends at 2.13 eV.", "Between 0.5 and 5 eV, a small sphere of it in water absorbs with its most prominent peak at 2.24 eV, where its cross-section for each volume is 74 μm² per μm³ and ε is −4.5 + 2.8i. The sphere's plasmon needs ε₁ near −3.5 and a small ε₂.", "From 5.22 eV to 5.28 eV, ε₁ is negative for one polarisation and positive for another. But to count as hyperbolic it has to be larger in size than ε₂ in both, and no such range is 0.05 eV wide. Within that stretch it comes nearest at 5.25 eV, where ε is −0.04 + 4.3i across c and 0.04 + 4.2i along c."]}, "run_times": {"this_property": ["r²SCAN single point with independent-particle optics (6 atoms, 576 k-points, 288-point k-mesh for the optics, 92 bands, k·p interpolation between the k-points): 74 s on 4 vCPUs (Intel Xeon)."]}}